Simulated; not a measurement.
{"formula": "K2ZnCl4", "space_group": "Pna2_1", "property": "surface energy and band edges", "of": {"face": "(1 0 0)", "termination": "K, with 3 Cl at 0.57 Å, Zn at 1.49 Å and Cl at 3.08 Å beneath it as cut"}, "method": {"name": "r²SCAN+rVV10 on a slab", "program": "dft"}, "notes": ["The cut isn't flat, but goes round some atoms.", "The cut breaks 20.7 K–Cl (3.17 to 3.36 Å) bonds per nm², for the two new faces together.", "The slab is bare and stoichiometric. A learned potential (PET-OMat) chose its cut and starting positions, from which r²SCAN+rVV10 relaxed it, with its middle held.", "The remaining notes are on the crystal's structure and ground state.", "The gap of a halide in r²SCAN+rVV10 is typically 25 to 35% too narrow, by our tests."], "caution": "Some of these results are doubtful; see the notes after them.", "values": {"surface_energy_J_per_m2": null, "ionisation_energy_eV": null, "electron_affinity_eV": null}, "structure": {"cell": {"a": 8.83, "b": 12.405, "c": 7.012}, "sites": [["K", "4a", 0.0192, 0.1787, 0], ["K", "4a", 0.1156, 0.4304, 0.4989], ["Zn", "4a", 0.2162, 0.0746, 0.4978], ["Cl", "4a", 0.0362, 0.9205, 0.9932], ["Cl", "4a", 0.1766, 0.6534, 0.7417], ["Cl", "4a", 0.1861, 0.4051, 0.9982], ["Cl", "4a", 0.1785, 0.6542, 0.2541]], "relaxed_in": "r²SCAN+rVV10", "starting_structure": "a calculated one from the Materials Project", "slab": {"atoms": 56, "thickness_A": 17.7, "surface_cell": {"a": 7.01, "b": 12.4, "gamma": 90.0}}}, "ground_state": {"method": "r²SCAN+rVV10", "program": "dft", "energy_above_hull_meV_per_atom": 8, "magnetic_order": "none"}, "notes_on_the_results": {"notes": ["More than 3.5 Å below the face, neighbouring atoms move 0.5 Å against each other as the slab relaxes, so it may no longer be a piece of this crystal. So its figures are unreliable, and none is given as a value.", "The remaining notes are on the crystal's structure and ground state.", "The crystal's structure is within 0.1 Å of space group Pnma.", "The crystal lies 8 meV per atom above another structure of this formula, in space group Pna2_1."], "on_the_method": {"known_error": "None applies, since it gives no value."}}, "run_times": {"this_property": ["The learned potential PET-OMat, first guess at the structure, which DFT may not use (28 atoms): 9 s on 4 vCPUs (AMD EPYC).", "The learned potential PET-OMat, screening and relaxations of candidate slabs, 5 runs: from 2.6 min (at most 128 atoms, 1 face) to 19 min (at most 128 atoms, 14 faces) on 16 vCPUs (AMD EPYC), summing to 37 min.", "r²SCAN+rVV10 relaxation in a fixed cell, 9 runs (6 k-points, cell with vacuum): from 19 s (28 atoms, 5 steps) to 2.9 min (84 atoms, 5 steps) on 16 vCPUs, summing to 11 min.", "r²SCAN+rVV10 single point, 13 runs: from 10 s (28 atoms, 24 k-points) to 50 s (84 atoms, 6 k-points, cell with vacuum) on 16 vCPUs, summing to 6.3 min.", "r²SCAN+rVV10 single point, 3 runs (28 atoms): from 33 s (4 k-points, cell with vacuum) to 35 s (18 k-points) on 4 vCPUs (Intel Xeon), summing to 1.7 min.", "r²SCAN+rVV10 single point with band energies, 4 runs (cell with vacuum): from 78 s (56 atoms, 9 k-points, bands at 20 k-points) to 3.1 min (84 atoms, 6 k-points, bands at 14 k-points) on 16 vCPUs, summing to 8.8 min.", "r²SCAN+rVV10 single point with band energies, 2 runs (28 atoms, bands at 1 k-point): 18 s (8 k-points) and 20 s (12 k-points) on 4 vCPUs (AMD EPYC).", "HSE06 single point (28 atoms, 8 k-points): 21 s on 32 vCPUs (AMD EPYC).", "HSE06 single point, 2 runs (cell with vacuum): 32 s (28 atoms, 4 k-points) and 76 s (56 atoms, 2 k-points) on 16 vCPUs (AMD EPYC).", "Together these used 18 vCPU-hours.", "These runs were for 6 cuts of its faces together."]}}